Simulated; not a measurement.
{"material": "ErH₂ on diamond(001)", "family": "contacts to diamond", "design": {"semiconductor": "diamond", "face": "(001)", "contact": "ErH2", "termination": null}, "name": "ErH₂ on diamond(001)", "semiconductor": "diamond", "semiconductor_face": "(001)", "contact": "ErH2", "contact_structure": "relaxed from COD 9009012", "contact_space_group": "Fm-3m", "spin": "none, so any magnetic order is left out", "terminating_element": null, "segregated_element": null, "method": "Periodic cells of alternating semiconductor and contact, each with two interfaces and its own orientation of the contact, which takes the strain. The learned potential PET-MAD chose each cell's endings and arrangement. Our DFT code then relaxed all but the semiconductor's middle in r²SCAN (PAW, 480 eV). A barrier joins r²SCAN's Fermi level to the bulk's HSE06 band edges through the electrostatic potential in that middle, with spin–orbit coupling in the valence edge. It and the interface energy are means of the cell's two interfaces. The interface energy is against the bulk semiconductor and the strained contact, whose strain energy is the learned potential's, at the chemical potentials given, which are in the middle of any range that is left free, and against the pure element for any added atoms. That with no reservoir has each cell at the potentials that favour it least, of those that the two crystals allow. A relaxation has settled once its forces are under 0.12 eV/Å and the next step promises under 0.03 eV, or once they are under 0.35 eV/Å and two steps have gained under 0.03 eV.", "check_against_measurements": {"summary": "This method failed its comparison with measurements on such contacts. Against published hole barriers of 38 contacts on bare or terminated diamond, it was 0.62 eV off (root mean square), and 0.31 eV too high on average. The difference between two contacts or terminations was 0.66 eV off, which ties with the 0.67 eV of predicting none. Compounds and interface energies are unchecked. That comparison came before terminated faces were made to keep their order, and a rerun of most of those cases was no better. The calculated gap is 5.30 eV, against a measured 5.47 (as quoted by Baumann and Nemanich, Journal of Applied Physics 83, 2072, 1998). So these values are this method's, and aren't known to be a real contact's.", "properties": {}}, "known_limit": "Where our DFT code holds a lanthanide's 4f shell in the core, it uses pslibrary's PAW files with an added f projector. That projector was set by agreement with VASP, so a repeat in VASP isn't wholly independent.", "notes": ["with one cell, the barrier is that of the arrangement found, and another search could give a different one", "the 4f electrons of Er are held in the core, as for a trivalent atom", "every interface is clean and at 0 K; the search lets the outer 3 to 4 Å of each crystal mix, which for a reactive metal can take up most or all of the contact, as that may be only 11 Å thick", "the search is short and can miss the lowest arrangement, and the barriers have no image lowering or band bending", "the k-mesh is shifted to leave out the zone's centre, so states at a band's very edge aren't sampled; a negative barrier means that the Fermi level lies in the band, and its size is rough", "VASP supplied the band edges' small steps from the k-mesh to the true extrema, and the spin–orbit shift", "the learned potential was given Y in place of Er"], "electron_barrier_eV": 4.64, "hole_barrier_eV": 0.66, "hse06_band_gap_eV": 5.3, "interface_energy_J_per_m2": 2.6, "interface_energy_with_no_reservoir_J_per_m2": 3.36, "values_are": "means over the cells", "cells_without_a_result": 0, "barrier_standard_error_eV": 0.14, "barrier_standard_error_is": "from the 0.14 eV by which such a contact's cells usually scatter", "chemical_potentials_against_the_elements_eV": {"C": 0.0, "Er": -1.21, "H": -0.61}, "cells": [{"contact_face": "(100)", "contact_strains_percent": [-1.3, -1.3], "area_angstrom2": 25.4, "formula": "C84H20Er12", "electron_barrier_eV": 4.64, "hole_barrier_eV": 0.66, "interface_energy_J_per_m2": 2.6, "k_mesh": [6, 6, 1], "largest_force_eV_per_angstrom": 0.274, "relaxation_settled": true, "thickest_mixed_layer_angstrom": 0.0, "contact_atoms": 32, "contact_atoms_over_3.6_angstrom_from_the_semiconductors": 20, "structure_from_the_learned_potential": {"lattice_angstrom": [[5.035, 0.0, 0.0], [0.0, 5.035, 0.0], [0.009, -2.522, 34.782]], "species": ["Er", "Er", "H", "H", "H", "H", "Er", "Er", "C", "C", "C", "C", "C", "C", "C", "C", "C", "C", "C", "C", "C", "C", "C", "C", "C", "C", "C", "C", "C", "C", "C", "C", "C", "C", "C", "C", "C", "C", "C", "C", "C", "C", "C", "C", "C", "C", "C", "C", "C", "C", "C", "C", "C", "C", "C", "C", "C", "C", "C", "C", "C", "C", "C", "C", "C", "C", "C", "C", "C", "C", "C", "C", "C", "C", "C", "C", "C", "C", "C", "C", "C", "C", "C", "C", "C", "C", "C", "C", "C", "C", "C", "C", "Er", "Er", "H", "H", "H", "H", "Er", "Er", "H", "H", "H", "H", "Er", "Er", "H", "H", "H", "H", "Er", "Er", "H", "H", "H", "H"], "cartesian_positions_angstrom": [[5.036, -0.001, -13.379], [2.518, 2.518, -13.371], [3.735, 3.814, -12.047], [1.304, 3.817, -12.051], [1.305, 1.217, -12.053], [3.733, 1.219, -12.049], [5.042, 2.51, -10.718], [2.524, -0.004, -10.394], [4.189, 1.245, -8.856], [0.848, 3.786, -8.86], [0.855, 1.243, -8.866], [4.182, 3.785, -8.862], [3.872, 2.517, -8.038], [1.171, 2.512, -8.043], [3.874, -0.003, -8.034], [1.166, -0.001, -8.037], [2.521, 2.517, -7.221], [2.52, 5.034, -7.201], [5.036, 2.512, -7.036], [5.041, 5.032, -7.028], [2.517, 1.258, -6.284], [2.519, 3.774, -6.282], [5.037, 3.77, -6.182], [5.036, 1.256, -6.182], [1.273, 3.777, -5.343], [1.272, 1.257, -5.343], [3.765, 3.776, -5.342], [3.763, 1.26, -5.343], [1.276, 2.516, -4.452], [3.76, 2.518, -4.449], [3.767, 5.033, -4.45], [1.266, 5.034, -4.452], [2.518, 2.518, -3.561], [2.518, 0.0, -3.561], [0.0, 2.518, -3.561], [0.0, 0.0, -3.561], [2.518, 3.777, -2.67], [2.518, 1.259, -2.67], [0.0, 3.777, -2.67], [0.0, 1.259, -2.67], [3.777, 1.259, -1.78], [3.777, 3.777, -1.78], [1.259, 1.259, -1.78], [1.259, 3.777, -1.78], [3.777, 2.518, -0.89], [3.777, 5.036, -0.89], [1.259, 2.518, -0.89], [1.259, 5.036, -0.89], [0.0, 0.0, 0.0], [0.0, 2.518, 0.0], [2.518, 0.0, 0.0], [2.518, 2.518, 0.0], [0.0, 1.259, 0.89], [0.0, 3.777, 0.89], [2.518, 1.259, 0.89], [2.518, 3.777, 0.89], [1.259, 3.777, 1.78], [1.259, 1.259, 1.78], [3.777, 3.777, 1.78], [3.777, 1.259, 1.78], [1.259, 0.0, 2.67], [1.259, 2.518, 2.67], [3.777, 0.0, 2.67], [3.777, 2.518, 2.67], [2.518, 2.518, 3.561], [2.518, 0.0, 3.561], [5.036, 2.518, 3.561], [5.036, 0.0, 3.561], [2.512, 3.793, 4.453], [2.513, 1.244, 4.451], [0.001, 3.791, 4.458], [-0.002, 1.242, 4.448], [3.772, 3.792, 5.342], [1.257, 1.246, 5.338], [3.779, 1.244, 5.344], [1.254, 3.793, 5.341], [1.253, 2.519, 6.178], [3.779, 2.527, 6.182], [3.775, -0.001, 6.281], [1.259, 5.031, 6.281], [2.517, 2.522, 7.024], [-0.005, 2.53, 7.031], [2.518, 5.038, 7.2], [-0.002, 5.035, 7.218], [2.514, 3.686, 8.026], [2.518, 1.354, 8.028], [-0.003, 1.353, 8.027], [-0.001, 3.694, 8.038], [1.268, 1.661, 8.859], [3.761, 1.67, 8.858], [1.274, 3.366, 8.854], [3.763, 3.371, 8.851], [2.519, -0.001, 10.397], [0.0, 2.525, 10.711], [3.737, 1.217, 12.038], [1.299, 1.216, 12.038], [3.735, 3.825, 12.042], [1.298, 3.824, 12.043], [0.0, 0.001, 13.365], [2.518, 2.518, 13.372], [1.261, 3.778, 14.702], [3.775, 1.259, 14.702], [1.261, 1.259, 14.702], [3.775, 3.778, 14.703], [2.521, -0.001, 16.052], [0.003, 2.517, 16.052], [3.781, 3.776, 17.388], [1.261, 1.258, 17.388], [3.782, 1.257, 17.389], [1.261, 3.775, 17.389], [0.006, -0.003, 18.725], [2.524, 2.515, 18.724], [1.265, 3.772, 20.074], [3.783, 1.259, 20.074], [1.266, 1.257, 20.074], [3.783, 3.771, 20.075]]}, "structure_relaxed_in_r2scan": {"lattice_angstrom": [[5.035, 0.0, 0.0], [0.0, 5.035, 0.0], [-0.003, -2.522, 34.348]], "species": ["Er", "Er", "H", "H", "H", "H", "Er", "Er", "C", "C", "C", "C", "C", "C", "C", "C", "C", "C", "C", "C", "C", "C", "C", "C", "C", "C", "C", "C", "C", "C", "C", "C", "C", "C", "C", "C", "C", "C", "C", "C", "C", "C", "C", "C", "C", "C", "C", "C", "C", "C", "C", "C", "C", "C", "C", "C", "C", "C", "C", "C", "C", "C", "C", "C", "C", "C", "C", "C", "C", "C", "C", "C", "C", "C", "C", "C", "C", "C", "C", "C", "C", "C", "C", "C", "C", "C", "C", "C", "C", "C", "C", "C", "Er", "Er", "H", "H", "H", "H", "Er", "Er", "H", "H", "H", "H", "Er", "Er", "H", "H", "H", "H", "Er", "Er", "H", "H", "H", "H"], "cartesian_positions_angstrom": [[5.04, 0.003, -13.275], [2.522, 2.521, -13.273], [3.727, 3.818, -11.956], [1.317, 3.818, -11.956], [1.317, 1.224, -11.956], [3.727, 1.224, -11.955], [5.04, 2.521, -10.64], [2.523, 0.003, -10.28], [4.167, 1.251, -8.867], [0.88, 3.789, -8.866], [0.88, 1.251, -8.866], [4.167, 3.791, -8.864], [3.87, 2.52, -8.031], [1.178, 2.52, -8.03], [3.874, 0.005, -8.017], [1.169, 0.002, -8.017], [2.524, 2.522, -7.22], [2.522, 5.031, -7.195], [5.042, 2.517, -7.039], [5.039, 5.038, -7.023], [2.517, 1.263, -6.291], [2.518, 3.772, -6.282], [5.038, 3.776, -6.18], [5.038, 1.261, -6.175], [1.274, 3.778, -5.34], [1.278, 1.264, -5.339], [3.765, 3.779, -5.341], [3.76, 1.263, -5.344], [1.271, 2.522, -4.451], [3.764, 2.52, -4.452], [3.764, 5.04, -4.452], [1.271, 5.038, -4.453], [2.518, 2.518, -3.561], [2.518, 0.0, -3.561], [0.0, 2.518, -3.561], [0.0, 0.0, -3.561], [2.518, 3.777, -2.67], [2.518, 1.259, -2.67], [0.0, 3.777, -2.67], [0.0, 1.259, -2.67], [3.777, 1.259, -1.78], [3.777, 3.777, -1.78], [1.259, 1.259, -1.78], [1.259, 3.777, -1.78], [3.777, 2.518, -0.89], [3.777, 5.036, -0.89], [1.259, 2.518, -0.89], [1.259, 5.036, -0.89], [0.0, 0.0, 0.0], [0.0, 2.518, 0.0], [2.518, 0.0, 0.0], [2.518, 2.518, 0.0], [0.0, 1.259, 0.89], [0.0, 3.777, 0.89], [2.518, 1.259, 0.89], [2.518, 3.777, 0.89], [1.259, 3.777, 1.78], [1.259, 1.259, 1.78], [3.777, 3.777, 1.78], [3.777, 1.259, 1.78], [1.259, 0.0, 2.67], [1.259, 2.518, 2.67], [3.777, 0.0, 2.67], [3.777, 2.518, 2.67], [2.518, 2.518, 3.561], [2.518, 0.0, 3.561], [5.036, 2.518, 3.561], [5.036, 0.0, 3.561], [2.518, 3.79, 4.455], [2.517, 1.246, 4.452], [-0.004, 3.79, 4.452], [-0.002, 1.246, 4.453], [3.777, 3.787, 5.346], [1.257, 1.242, 5.344], [3.775, 1.244, 5.345], [1.255, 3.784, 5.341], [1.257, 2.514, 6.187], [3.779, 2.514, 6.188], [3.782, -0.002, 6.289], [1.259, 5.03, 6.286], [2.517, 2.515, 7.033], [0.001, 2.515, 7.052], [2.519, 5.03, 7.199], [0.004, 5.034, 7.221], [2.517, 3.68, 8.028], [2.517, 1.347, 8.024], [-0.003, 1.341, 8.04], [0.001, 3.691, 8.038], [1.268, 1.643, 8.872], [3.764, 1.646, 8.873], [1.268, 3.393, 8.876], [3.769, 3.395, 8.875], [2.517, 0.0, 10.288], [-0.0, 2.517, 10.65], [3.739, 1.206, 11.971], [1.298, 1.207, 11.971], [3.739, 3.828, 11.971], [1.298, 3.827, 11.971], [0.001, -0.001, 13.286], [2.518, 2.517, 13.296], [1.272, 3.787, 14.583], [3.766, 1.247, 14.583], [1.272, 1.247, 14.583], [3.766, 3.787, 14.583], [2.519, -0.001, 15.883], [0.001, 2.517, 15.86], [3.787, 3.779, 17.187], [1.251, 1.255, 17.187], [3.787, 1.255, 17.187], [1.251, 3.778, 17.187], [0.002, -0.001, 18.517], [2.519, 2.517, 18.49], [1.272, 3.761, 19.789], [3.767, 1.272, 19.789], [1.272, 1.272, 19.789], [3.767, 3.761, 19.789]]}}], "notes_on_the_results": {"notes": ["the search could add or remove atoms at the chemical potentials given, as if from a reservoir, and the interface energy includes what that gained; had the two crystals been their only source, with pure elements left over, the same cells would give 3.36 J/m², or less if those elements reacted in turn"]}, "run_times": ["structure search with the learned potential PET-MAD, 2 runs (116 to 170 atoms): 1,181 to 1,578 s each on 16 vCPUs (AMD EPYC).", "r²SCAN relaxation in our DFT code (116 atoms): 743 s on 16 vCPUs (Intel Xeon).", "r²SCAN single point in our DFT code (116 atoms): 308 s on 16 vCPUs (Intel Xeon)."]}